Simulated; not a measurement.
{"formula": "AlTi7N8", "space_group": "Fm-3m", "property": "phonon spectrum", "method": {"name": "harmonic phonons by finite displacements in r²SCAN", "program": "Our DFT code for the forces and phonopy 4.13 for the interpolation, with our own scripts for the force constants and sums", "known_error": "In our tests of r²SCAN, 11 of 136 crystals with a measured structure had an imaginary mode, and in 7 crystals whose lowest mode was at 20i to 73i cm⁻¹, VASP's lay within 9 cm⁻¹ of it."}, "notes": ["The force constants are from frozen waves at 3 distinct wavevectors, on a superlattice that is at least 11 Å across. The softest waves were calculated again with more k-points.", "The electrons are smeared by 0.15 eV, which weakens any anomaly that comes from the Fermi surface.", "The zone's boundary is listed only where a wave doubles the cell.", "In a metal an imaginary mode can depend on the functional: in our test on a compound without moments, one of about 70i cm⁻¹ in r²SCAN was a real 75 in PBEsol.", "The k-points can move a metal's low modes far: in our tests a denser mesh raised one by half in one metal, and made a large imaginary one real in another.", "The dispersion's lines are in the reciprocal axes of the conventional cell, and run from Γ up to the wave that doubles the primitive cell. A point with * is interpolated, which is least sure for the lowest branches, and can make a real mode imaginary.", "A negative frequency is an imaginary one."], "caution": "Some of these results are doubtful; see the notes after them.", "values": {"has_imaginary_modes": true, "most_imaginary_frequency_cm-1": -60, "most_imaginary_at": "X", "highest_frequency_cm-1": 634, "optical_frequencies_at_gamma_cm-1": [196, 196, 196, 196, 196, 206, 206, 206, 262, 263, 263, 263, 273, 273, 273, 293, 293, 293, 406, 406, 406, 459, 459, 518, 518, 518, 545, 545, 545, 552, 552, 552, 555, 555, 555, 558, 558, 558, 583, 583, 583, 631, 631, 631, 634], "frequencies_at_zone_boundary_cm-1": {"X": [-60, 186, 193, 196, 196, 200, 200, 213, 213, 222, 233, 255, 261, 261, 268, 268, 275, 275, 296, 299, 299, 341, 382, 382, 459, 460, 494, 509, 509, 524, 524, 533, 540, 540, 550, 550, 552, 562, 562, 566, 567, 568, 568, 596, 602, 602, 616, 626], "L": [173, 173, 174, 174, 226, 226, 232, 236, 239, 239, 246, 246, 250, 255, 255, 256, 295, 305, 305, 310, 326, 343, 398, 398, 467, 467, 501, 505, 505, 552, 552, 561, 561, 562, 562, 562, 562, 562, 563, 563, 568, 583, 599, 599, 601, 601, 604, 630]}, "dispersion_cm-1": {"(ζ, 0, 0)": {"ζ = 0": [0, 0, 0, 196, 196, 196, 196, 196, 206, 206, 206, 262, 263, 263, 263, 273, 273, 273, 293, 293, 293, 406, 406, 406, 459, 459, 518, 518, 518, 545, 545, 545, 552, 552, 552, 555, 555, 555, 558, 558, 558, 583, 583, 583, 631, 631, 631, 634], "ζ = 1/2*": [101, 101, 160, 185, 198, 206, 206, 218, 230, 234, 234, 244, 245, 265, 265, 275, 279, 279, 288, 297, 297, 384, 398, 398, 458, 463, 502, 515, 515, 542, 542, 550, 550, 551, 556, 556, 556, 557, 562, 562, 562, 575, 575, 593, 616, 616, 625, 631], "ζ = 1": [-60, 186, 193, 196, 196, 200, 200, 213, 213, 222, 233, 255, 261, 261, 268, 268, 275, 275, 296, 299, 299, 341, 382, 382, 459, 460, 494, 509, 509, 524, 524, 533, 540, 540, 550, 550, 552, 562, 562, 566, 567, 568, 568, 596, 602, 602, 616, 626]}, "(ζ, ζ, 0)": {"ζ = 0": [0, 0, 0, 196, 196, 196, 196, 196, 206, 206, 206, 262, 263, 263, 263, 273, 273, 273, 293, 293, 293, 406, 406, 406, 459, 459, 518, 518, 518, 545, 545, 545, 552, 552, 552, 555, 555, 555, 558, 558, 558, 583, 583, 583, 631, 631, 631, 634], "ζ = 1/2*": [141, 150, 183, 185, 206, 218, 227, 231, 232, 235, 238, 238, 244, 264, 271, 283, 286, 290, 291, 301, 305, 371, 387, 394, 461, 467, 501, 504, 510, 544, 546, 550, 551, 556, 557, 557, 558, 561, 565, 566, 569, 573, 593, 593, 604, 609, 611, 630], "ζ = 1": [-60, 186, 193, 196, 196, 200, 200, 213, 213, 222, 233, 255, 261, 261, 268, 268, 275, 275, 296, 299, 299, 341, 382, 382, 459, 460, 494, 509, 509, 524, 524, 533, 540, 540, 550, 550, 552, 562, 562, 566, 567, 568, 568, 596, 602, 602, 616, 626]}, "(ζ, ζ, ζ)": {"ζ = 0": [0, 0, 0, 196, 196, 196, 196, 196, 206, 206, 206, 262, 263, 263, 263, 273, 273, 273, 293, 293, 293, 406, 406, 406, 459, 459, 518, 518, 518, 545, 545, 545, 552, 552, 552, 555, 555, 555, 558, 558, 558, 583, 583, 583, 631, 631, 631, 634], "ζ = 1/4*": [97, 97, 169, 198, 198, 207, 207, 212, 222, 222, 233, 257, 263, 263, 267, 272, 272, 289, 290, 290, 305, 389, 402, 402, 462, 462, 510, 513, 513, 549, 549, 553, 555, 555, 556, 558, 558, 560, 561, 561, 562, 581, 585, 585, 620, 622, 622, 632], "ζ = 1/2": [173, 173, 174, 174, 226, 226, 232, 236, 239, 239, 246, 246, 250, 255, 255, 256, 295, 305, 305, 310, 326, 343, 398, 398, 467, 467, 501, 505, 505, 552, 552, 561, 561, 562, 562, 562, 562, 562, 563, 563, 568, 583, 599, 599, 601, 601, 604, 630]}}, "density_of_states": {"bin_width_cm-1": 40, "percent_of_modes": [0, 0, 1, 2, 6, 13, 13, 9, 1, 5, 0, 4, 6, 17, 15, 8], "percent_imaginary": "<0.1"}, "mean_frequency_cm-1": null, "zero_point_energy_meV_per_atom": null, "vibrational_entropy_J_per_K_mol_atoms": null, "isochoric_heat_capacity_J_per_K_mol_atoms": null}, "structure": {"cell": {"a": 8.427}, "sites": [["Al", "4a", 0, 0, 0], ["Ti", "4b", 0.5, 0.5, 0.5], ["Ti", "24d", 0, 0.25, 0.25], ["N", "8c", 0.25, 0.25, 0.25], ["N", "24e", 0.2422, 0, 0]], "relaxed_in": "r²SCAN", "starting_structure": "an ordered model of a disordered alloy, made by putting other elements into a structure from the Materials Project or the Crystallography Open Database and relaxing it with the learned potential PET-OMat"}, "ground_state": {"method": "r²SCAN", "program": "our DFT code", "energy_above_hull_meV_per_atom": 72, "magnetic_order": "none"}, "notes_on_the_results": {"notes": ["There are imaginary modes at 1 of the 3 wavevectors that were calculated. The lowest calculated mode is 60i cm⁻¹ at X. It has 99% of its kinetic energy on Ti. Ti moves furthest. So the crystal, as calculated, would distort at 0 K, unless zero-point motion prevents it. Heat can make such a structure stable, which harmonic phonons can't show.", "The sums over the modes don't count as values, since they need every mode to be real. With every imaginary mode taken as a real one of the same size, the sums over the zone give a mean frequency of 404 cm⁻¹, a zero-point energy of 75.2 meV per atom, and at 298 K an entropy of 14.6 and a heat capacity of 18.0 J/(K·mol of atoms). The lowest gap in the spectrum runs from 326 to 341 cm⁻¹."]}, "run_times": {"this_property": ["Our DFT code, r²SCAN single point (16 atoms, 864 k-points): 20 s on 4 vCPUs (AMD EPYC).", "Our DFT code, r²SCAN single point, 23 runs: from 11 s (16 atoms, 12×12×12 k-mesh) to 4.7 min (32 atoms, 864 k-points) on 16 vCPUs (AMD EPYC), summing to 49 min.", "phonopy, phonon spectrum and thermal properties from given force constants (16 atoms): 2 s on 4 vCPUs (AMD EPYC).", "phonopy, phonon density of states from given force constants (16 atoms): 2 s on 4 vCPUs (AMD EPYC).", "phonopy, phonon dispersion from given force constants (16 atoms): 2 s on 4 vCPUs (AMD EPYC).", "Together these used 13 vCPU-hours."]}}